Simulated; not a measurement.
{"formula": "NbSeCl3", "space_group": "P2/c", "property": "point defect", "of": {"defect": "F on Cl's site", "site": ["Cl", "4g", 0.1563, 0.1793, 0.5446]}, "method": {"name": "DD-RSH-CAM supercell at one k-point, with the atoms held where r²SCAN+rVV10 left them after a search in PBEsol, and corrected for its size", "program": "VASP 6.6.1, with our DFT code for the band gap and the permittivities, and pydefect 0.10.1 for the correction"}, "notes": ["Charges from +2 to −2 were calculated, in a supercell of 80 atoms whose images lie 13.4 Å apart. There, at one mean-value k-point, away from Γ, VASP relaxed 17 defect structures with PBEsol, and then, with r²SCAN+rVV10, the best at each charge that the defect held. A relaxation stops, often at its first step in the second functional, once it is predicted to gain under 4 meV more in the first or 8 meV in the second, and that gain is counted. One that runs out of steps may have up to 50 meV left. The size correction (after Kumagai and Oba) uses a static permittivity of 4.6 to 8.7 by axis. Of three sites it is on the one that is lowest at a charge of 0, by 0.02 and 0.10 eV in PBEsol. Its other charges were started only there, and on another site its levels may differ.", "VASP then ran DD-RSH-CAM on one of the defect's structures and on the perfect cell, with the atoms held. Those are the states that were stable in r²SCAN or might become so, and the hybrid hasn't tested any other charge. The valence-band top is the perfect cell's highest level, moved by r²SCAN's step from its k-point to the true top, and the gap of 2.7 eV is DD-RSH-CAM's by our DFT code. DD-RSH-CAM's share of exact exchange falls from 100% at short range to 21% at long range, which is the inverse of the crystal's electronic permittivity, and is half way between at 0.4 Å. Where a band edge is made of d levels whose shell isn't full, DD-RSH-CAM's gap can be far too wide: by 1 to 3 eV in the monoxides from MnO to NiO (Liu et al., 2020, J. Phys.: Condens. Matter 32, 015502). In our tests it is 0.7 eV too wide in TiO₂, whose shell is empty, and in LiCoO₂, whose cobalt has no moment, it is 6.5 eV where HSE06 gives 4.2.", "An electron that might trap itself beside it wasn't sought. Only the nearest neighbours are listed, so longer bonds may be left out."], "caution": "The crystal's structure or ground state is in some doubt; see the notes after the results.", "structure": {"cell": {"a": 6.255, "b": 6.715, "c": 11.932, "beta": 98.67}, "sites": [["Nb", "4g", 0.0732, 0.145, 0.1459], ["Se", "4g", 0.1719, 0.429, 0.3016], ["Cl", "4g", 0.1563, 0.1793, 0.5446], ["Cl", "4g", 0.2508, 0.0507, 0.8046], ["Cl", "4g", 0.3612, 0.2905, 0.0673]], "relaxed_in": "r²SCAN+rVV10", "starting_structure": "a measured one from the Crystallography Open Database"}, "values": {"host_band_gap_eV": 2.67, "stable_charges": [0], "transition_levels": []}, "ground_state": {"method": "r²SCAN+rVV10", "program": "our DFT code", "energy_above_hull_meV_per_atom": 0, "magnetic_order": "none"}, "notes_on_the_results": {"notes": ["The defect is neutral at every Fermi level, with no level found in the gap. No positive state was found to be stable in the gap. No negative state was found to be stable in the gap.", "Counting from the valence-band top, the study from r²SCAN+rVV10's energies, in HSE06's gap of 1.8 eV, has no level in the gap.", "At a charge of 0, it has 2 Nb at 2.13 to 2.20 Å, where Cl had 2 Nb at 2.51 to 2.58 Å, and lies 0.6 Å off the site.", "The remaining notes are on the crystal's structure and ground state.", "At its size, the gap in r²SCAN+rVV10 is typically 20 to 40% too narrow, by our tests, and can be under half the real one."], "on_the_method": {"known_error": "This sort of defect wasn't checked systematically, but donors' levels deeper than 0.1 eV were 0.4 eV from measured ones on average, and anion vacancies' 0.2 eV."}}, "run_times": {"this_property": ["Our DFT code, r²SCAN DFPT permittivity and Born charges with their ground state (20 atoms, 48 k-points, further k-points of its own for the field's response): 44 s on 16 vCPUs (AMD EPYC).", "Our DFT code, RPA@r²SCAN dielectric matrix at one q-point with its ground state (20 atoms, 2 k-points, 2,067 empty bands, 150 eV screening cutoff): 1.7 min on 16 vCPUs (AMD EPYC).", "Our DFT code, DD-RSH-CAM single point (20 atoms, 36 k-points): 2.7 min on 32 vCPUs (AMD EPYC).", "Our DFT code, DD-RSH-CAM's screened stand-in single point with band energies (20 atoms, 36 k-points, bands at 2 k-points): 3.6 min on 32 vCPUs (AMD EPYC).", "Our DFT code, r²SCAN single point (20 atoms, 24 k-points): 12 s on 4 vCPUs (AMD EPYC).", "Our DFT code, r²SCAN single point (20 atoms, 90 k-points): 11 s on 16 vCPUs (AMD EPYC).", "Our DFT code, r²SCAN single point with band energies, 2 runs (20 atoms, 24 k-points): 15 s (bands at 33 k-points) and 19 s (bands at 76 k-points) on 16 vCPUs (AMD EPYC).", "Our DFT code, r²SCAN single point with band energies (20 atoms, 24 k-points, bands at 8 k-points): 16 s on 4 vCPUs (AMD EPYC).", "Our DFT code, HSE06 single point with band energies (20 atoms, 36 k-points, bands at 2 k-points): 4.6 min on 32 vCPUs (AMD EPYC).", "Our DFT code, r²SCAN single point with band energies (20 atoms, 50 k-points, bands at 4 k-points): 8 s on 16 vCPUs (AMD EPYC).", "Our DFT code, r²SCAN DFPT Γ-point phonons, permittivity and Born charges with their ground state (20 atoms, 48 k-points, further k-points of its own for the field's response): 2.5 min on 16 vCPUs (AMD EPYC).", "pydefect, finite-size charge corrections, 12 runs: 2 to 3 s each on 4 vCPUs (AMD EPYC), summing to 27 s.", "Its runs, timed or not, include those on the perfect crystal, and the semilocal search for the defect's structures."]}}